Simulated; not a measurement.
{"formula": "C8H6Cl2LiN2O5", "space_group": "P-1", "property": "spin–orbit splittings at the band edges", "method": {"name": "r²SCAN with spin–orbit coupling", "program": "dft", "known_error": "In our tests on 11 semiconductors with no atom heavier than tellurium, r²SCAN's split-off energies were typically 5% under the measured ones (in Carrier and Wei, arXiv:cond-mat/0403409), while its gaps are usually too narrow, and its spin splittings have had only one test against measurement (Sakano et al., arXiv:1205.3005)."}, "notes": ["The bands, and so the gap, were made self-consistent with spin–orbit coupling, with no atom moved.", "The crystal has an inversion, which with time reversal keeps every level twofold, so no band's spins are split.", "Coordinates of k are in the reciprocal axes of the conventional cell."], "caution": "The crystal's structure or ground state is in some doubt; see the notes after the results.", "values": {"r²SCAN_gap_without_the_coupling_eV": 0.9, "r²SCAN_gap_with_the_coupling_eV": 0.9, "valence_top_at": "zone-boundary point k = (0, 0.5, 0)", "conduction_bottom_at": "zone-boundary point k = (0, 0, 0.5)", "valence_spin_splitting_meV": 0, "valence_spin_splitting_coefficient_α_eV_Å": 0, "conduction_spin_splitting_meV": 0, "conduction_spin_splitting_coefficient_α_eV_Å": 0}, "structure": {"cell": {"a": 7.745, "b": 7.88, "c": 10.285, "alpha": 94.23, "beta": 106.7, "gamma": 109.37}, "sites": [["Li", "2i", 0.1489, 0.3182, 0.0084], ["C", "2i", 0.1282, 0.3397, 0.4033], ["C", "2i", 0.1711, 0.4045, 0.5401], ["C", "2i", 0.2416, 0.4369, 0.3213], ["C", "2i", 0.3309, 0.5767, 0.6138], ["C", "2i", 0.3939, 0.6129, 0.3912], ["C", "2i", 0.4259, 0.1458, 0.4017], ["C", "2i", 0.4358, 0.6794, 0.5304], ["C", "2i", 0.4874, 0.7127, 0.3063], ["O", "2i", 0.1269, 0.8362, 0.0576], ["O", "2i", 0.1943, 0.5391, 0.9393], ["O", "2i", 0.2066, 0.3744, 0.1991], ["O", "2i", 0.3197, 0.1804, 0.006], ["O", "2i", 0.3706, 0.6346, 0.7386], ["N", "2i", 0.3155, 0.0034, 0.3403], ["N", "2i", 0.4433, 0.2134, 0.7696], ["H", "2i", 0.1809, 0.9476, 0.023], ["H", "2i", 0.1826, 0.6487, 0.98], ["H", "2i", 0.1907, 0.8731, 0.1573], ["H", "2i", 0.2356, 0.5659, 0.86], ["H", "2i", 0.3766, 0.1903, 0.9322], ["H", "2i", 0.4266, 0.2342, 0.0929], ["Cl", "2i", 0.0353, 0.2892, 0.6321], ["Cl", "2i", 0.0628, 0.8566, 0.6825]], "relaxed_in": "r²SCAN+rVV10", "starting_structure": "a measured one from the Crystallography Open Database"}, "ground_state": {"method": "r²SCAN+rVV10", "program": "dft", "energy_above_hull_meV_per_atom": 311, "magnetic_order": "none"}, "notes_on_the_results": {"notes": ["Without the coupling, neither edge is a threefold level that lies clear of the other bands, so no split-off energy is given.", "The remaining notes are on the crystal's structure and ground state.", "In our tests on crystals of molecules, so narrow a gap in r²SCAN+rVV10 was typically 25 to 40% narrower than HSE06's, which may itself be too narrow."]}, "run_times": {"this_property": ["r²SCAN single point, 2 runs (48 atoms): 4 s (18 k-points) and 27 s (80 k-points) on 16 vCPUs.", "r²SCAN single point with band energies, 2 runs (48 atoms, 48 k-points): 22 s (bands at 68 k-points) and 58 s (bands at 179 k-points) on 16 vCPUs.", "r²SCAN+SOC single point with band energies (48 atoms, 36 k-points, with a search for the band edges over many further k-points): 60 s on 16 vCPUs (Intel Xeon).", "Together these used 46 vCPU-minutes."]}}